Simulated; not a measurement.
{"formula": "Eu2Tc2O7", "space_group": "Fd-3m", "property": "magnetic ground state among collinear orders", "method": {"name": "r²SCAN", "program": "dft", "known_error": "On compounds whose moments are Eu's in our tests, it told rightly whether a magnet has a net moment or is an antiferromagnet in 40 of 65, gave a net moment to 25 of the 51 antiferromagnets, and gave moments to all 6 that have no magnetic order. Its competing phases and elements may have used any of our builds. Put on one zero, their energies agreed within 0.13 meV per atom in nine of ten, but about one magnetic run in fifty ended in another state."}, "notes": ["The moments are spins alone, and a site's is that within a sphere whose radius is about 0.4 of its atom's shortest bond. That holds only a third to three quarters of a 4d or 5d ion's spin.", "A label such as O1 counts that element's sites, in the structure's order.", "The polarisation is averaged over about 0.1 eV.", "r²SCAN can make the volume of a compound of divalent Eu 5% too small. It also binds trivalent Eu too weakly, by about 0.6 eV for each Eu atom beyond its usual error, in our test against measurement.", "r²SCAN can give a metal moments that are too large, or that the real one lacks, and can choose the wrong order."], "caution": "Some of these results are doubtful; see the notes after them.", "values": {"magnetic_order": "ferrimagnetic", "kind_of_order_is_decided_in_this_method": false, "net_moment_μB_per_formula_unit": 15.0, "magnetisation_T": 1.26, "site_moments_μB": {"Eu": [6.13, 6.1], "Tc": [1.53, -1.62], "O1": -0.11, "O2": [0.06, 0.0]}, "spin_polarisation_at_fermi_level_percent": 100, "whole_band_gap_of_the_insulating_spin_eV": 1.13, "list_of_orders": [{"order": "spins opposed in 2/3 of the Tc–Tc pairs at 3.67 Å and half of the Eu–Tc pairs at 3.67 Å", "energy_meV_per_magnetic_atom": -14.8}, {"order": "the ground state's order (spins opposed in half of the Tc–Tc pairs at 3.67 Å and 1/4 of the Eu–Tc pairs at 3.67 Å)", "energy_meV_per_magnetic_atom": -12.9}, {"order": "spins opposed in 2/3 of the Tc–Tc pairs at 3.67 Å and 5/12 of the Eu–Tc pairs at 3.67 Å", "energy_meV_per_magnetic_atom": -9.4}, {"order": "parallel spins", "energy_meV_per_magnetic_atom": 0}, {"order": "Eu opposed to Tc (spins opposed in none of the Tc–Tc pairs at 3.67 Å and all of the Eu–Tc pairs at 3.67 Å)", "energy_meV_per_magnetic_atom": 11.7}]}, "structure": {"origin_choice": 2, "cell": {"a": 10.36}, "sites": [["Eu", "16c", 0, 0, 0], ["Tc", "16d", 0.5, 0.5, 0.5], ["O", "8a", 0.125, 0.125, 0.125], ["O", "48f", 0.4226, 0.125, 0.125]], "relaxed_in": "r²SCAN", "starting_structure": "a guess, made by putting other elements into another crystal's structure, and relaxing or resizing it with learned potentials"}, "ground_state": {"method": "r²SCAN", "program": "dft", "energy_above_hull_meV_per_atom": 0}, "notes_on_the_results": {"notes": ["By their coarse meshes of k-points, the list's energies can be several meV off.", "Its Eu has a moment of about 6 μB, which marks it as trivalent, or nearly so. The real trivalent ion has no moment in its ground state, since its orbital moment, which is left out here, cancels its spin. r²SCAN also puts its one empty majority-spin 4f level at or just above the Fermi level, which closes any real gap or makes it far too narrow.", "The magnetic order is undecided, since the lowest states are too close to rank with confidence. One of them has a net moment of 12.5 μB per formula unit, and the values are for another. Tc spins are opposed in half of the Tc–Tc pairs at 3.66 Å.", "This is the lowest state found from 31 collinear starts. The list's distances and energies, per Eu or Tc atom, are from rougher runs with fewer k-points, on the structure relaxed from parallel spins. With the two compared states relaxed and with the full k-points, this state lies 16.0 meV per Eu or Tc atom below parallel spins. The order that is lowest in the list ends 0.6 meV per Eu or Tc atom above this one. The list leaves out further states, from −8.5 up.", "In its magnetic order, a distortion strains the crystal by up to 0.4% and shifts atoms by up to 0.01 Å, which is averaged out in the structure that is given.", "It is a half-metal, with its gap in the minority spin. r²SCAN puts europium's filled 4f states too high, which often closes a gap, and then makes its magnetic order and spin polarisation unreliable. In that functional the crystal's electrons nearly fill whole bands, so the real one may well be a semiconductor."]}}